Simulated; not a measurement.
{"formula": "K3SbS4", "space_group": "Cmc2_1", "property": "relaxed structure and ground state", "method": {"name": "r²SCAN+rVV10", "program": "dft", "spin_orbit_shift_from": {"band gap": "r²SCAN+rVV10+SOC", "formation energy": "r²SCAN+rVV10+SOC"}, "in_general": "The crystal is relaxed with density functional theory in a plane-wave PAW code, using r²SCAN+rVV10, with spin. That is r²SCAN, a meta-GGA functional, with the nonlocal rVV10 term for dispersion forces. DFT starts from a learned potential's guess (PET-MAD or PET-OMat) where that lies near the starting structure, and from the starting structure too where the guess goes far. A few collinear magnetic orders are tried wherever a moment survives, and the relaxation keeps the starting symmetry unless such an order lowers it. All this is at 0 K, for perfectly ordered crystals, without zero-point energy, spin–orbit coupling or a Hubbard U."}, "structure": {"cell": {"a": 10.585, "b": 11.229, "c": 7.64}, "sites": [["K", "4a", 0, 0.2026, 0], ["K", "8b", 0.2235, 0.4698, 0.0091], ["Sb", "4a", 0, 0.2552, 0.5009], ["S", "4a", 0, 0.07, 0.356], ["S", "4a", 0, 0.4106, 0.294], ["S", "8b", 0.1808, 0.2707, 0.6776]], "relaxed_in": "r²SCAN+rVV10", "starting_structure": "a measured one from the Crystallography Open Database", "before_relaxation": {"space_group": "Cmc2_1", "cell": {"a": 10.712, "b": 11.289, "c": 7.705}, "sites": [["K", "4a", 0, 0.2007, 0], ["K", "8b", 0.2232, 0.4699, 0.0078], ["Sb", "4a", 0, 0.2547, 0.4996], ["S", "4a", 0, 0.071, 0.3553], ["S", "4a", 0, 0.4091, 0.2957], ["S", "8b", 0.1778, 0.2692, 0.6748]]}}, "values": {"volume_Å3_per_atom": 28.38, "density_g_per_cm3": 2.69, "formation_energy_eV_per_atom": -1.079, "cohesive_energy_eV_per_atom": 3.31, "band_gap_eV": 2.67, "least_direct_gap_eV": 2.67, "formation_energy_with_spin_orbit_eV_per_atom": -1.076, "band_gap_with_spin_orbit_eV": 2.66, "magnetic_order": "none"}, "measured": ["Measured at an unlisted temperature: a = 10.712 Å, b = 11.289 Å and c = 7.705 Å (Bensch and Dürichen, Zeitschrift für Kristallographie - New Crystal Structures 212, 95, 1997; COD 8103946). The relaxed volume is 2.5% smaller. In the measured cell, the relaxed fractional coordinates put every atom within 0.04 Å of its measured place."], "notes_on_the_results": {"notes": ["Relaxed K₃SbS₄: space group Cmc2_1, 16 atoms in the primitive cell, 28.38 Å³ per atom, 2.69 g/cm³", "Neighbours: K1 has 7 S (5 at 3.10 to 3.25 and 2 at 3.65 Å). K2 has 6 S at 3.16 to 3.41 Å. Sb has 4 S (3 at 2.35 and 1 at 2.36 Å) [SbS₄ tetrahedron]. S1 has 1 Sb at 2.36 Å and 4 K (1 at 3.10, 2 at 3.18 and 1 at 3.25 Å). S2 has 1 Sb at 2.35 Å and 5 K (2 at 3.18, 1 at 3.24 and 2 at 3.28 Å). S3 has 1 Sb at 2.35 Å and 5 K at 3.16 to 3.65 Å. The shortest K–K distance is 3.82 Å and K–Sb 3.86 Å.", "Formation energy: −1.079 eV per atom, from bcc K (space group Im-3m), rhombohedral Sb (space group R-3m) and orthorhombic S₈ (space group Fddd).", "Magnetism: no moments survive from a start with parallel spins.", "Band gap (r²SCAN+rVV10): 2.67 eV, direct, at Γ.", "Band gap in r²SCAN+rVV10, with spin–orbit coupling: 2.66 eV, against 2.67 eV without it. With it the gap is direct, or nearly so.", "In r²SCAN+rVV10 the coupling raises the formation energy by 0.003 eV per atom, to −1.076."]}, "run_times": {"this_calculation": ["r²SCAN+rVV10 single point, 3 runs (16 atoms): from 10 s (3×3×3 k-mesh) to 79 s (3×3×3 k-mesh, spin-polarised) on 4 vCPUs, summing to 1.9 min.", "r²SCAN+rVV10 relaxation (16 atoms, 3×3×3 k-mesh, 5 steps): 39 s on 4 vCPUs (Intel Xeon Platinum 8259CL).", "r²SCAN+rVV10 single point with band energies, 2 runs (16 atoms, 3×3×3 k-mesh): 12 s (bands at 4 k-points) and 50 s (bands at 33 k-points) on 4 vCPUs.", "r²SCAN+rVV10+SOC single point with band energies (16 atoms, 3×3×3 k-mesh, bands at 10 k-points): 41 s on 16 vCPUs (Intel Xeon).", "Together these used 25 vCPU-minutes."]}}